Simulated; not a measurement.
{"material": "amorphous Ti₆₉Nb₁₉Bi₁₂ oxide", "nominal_atomic_percent": {"Bi": 3.95, "Nb": 6.26, "O": 67.05, "Ti": 22.73}, "how_its_cells_were_made": "The learned potential PET-MAD-S 1.6 cooled 6 melts of about 99 atoms (starting temperature 2900 to 3300 K) at 64 to 73 K/ps, with its pressure corrected to DFT's, to 45% of their starting temperature, and then to 300 K in a few ps. VASP, in r²SCAN+rVV10 without spin, then relaxed each glass's atoms and volume at 0 K. Springs kept the hot anions from pairing. So fast a quench leaves more disorder than a real glass has, and the composition may really crystallise or unmix.", "cell": "Number 5 of 6. One cell's values scatter about the glass's.", "atoms_in_the_cell": {"Bi": 3, "Nb": 7, "O": 66, "Ti": 22}, "structure": {"method": "A learned potential's quench, last relaxed in r²SCAN+rVV10 by our DFT code.", "cubic_cell_side_angstrom": 10.628, "positions_angstrom": {"Bi": [[3.47, 8.54, 0.72], [5.14, 6.96, 7.23], [6.42, 10.16, 8.17]], "Nb": [[4.06, 10.25, 5.63], [7.0, 1.68, 5.56], [6.81, 10.11, 1.02], [8.22, 7.01, 9.62], [3.48, 4.15, 4.9], [8.88, 5.18, 1.6], [1.49, 0.3, 3.22]], "O": [[1.45, 3.76, 4.43], [0.23, 4.25, 6.9], [0.43, 10.19, 4.63], [5.24, 1.1, 6.88], [3.03, 0.62, 4.34], [0.19, 5.05, 2.03], [9.76, 6.39, 0.23], [2.73, 1.22, 10.53], [1.64, 9.26, 9.11], [8.56, 0.88, 4.55], [3.95, 2.92, 3.47], [8.43, 1.12, 0.88], [2.33, 9.79, 2.1], [2.63, 3.79, 0.96], [5.64, 3.4, 5.35], [5.13, 2.77, 1.21], [10.19, 0.3, 2.37], [6.94, 2.37, 3.33], [2.96, 5.14, 3.0], [7.47, 10.34, 2.65], [8.18, 5.04, 3.38], [7.41, 6.32, 0.82], [4.71, 5.63, 4.88], [9.38, 8.06, 8.64], [1.48, 7.41, 3.17], [3.38, 3.37, 6.58], [8.21, 3.47, 5.55], [8.55, 3.66, 0.67], [4.27, 10.36, 9.34], [5.74, 4.75, 7.81], [10.46, 2.02, 5.82], [1.68, 1.88, 8.33], [9.22, 2.53, 8.46], [6.38, 0.8, 10.22], [2.85, 10.49, 6.99], [3.48, 8.56, 4.97], [6.62, 7.59, 8.76], [3.68, 7.19, 8.78], [5.61, 0.63, 4.54], [2.53, 4.5, 9.0], [9.98, 5.71, 5.11], [6.83, 7.17, 3.55], [5.75, 5.0, 2.7], [9.44, 7.18, 2.72], [7.79, 0.32, 6.62], [10.31, 10.2, 7.28], [0.25, 8.75, 0.87], [8.31, 5.42, 8.6], [8.76, 8.54, 5.21], [4.95, 0.33, 1.68], [10.4, 0.63, 10.05], [7.25, 5.82, 5.86], [5.83, 8.48, 0.94], [5.39, 9.12, 6.62], [0.59, 7.92, 6.22], [2.39, 5.91, 5.54], [1.51, 1.99, 2.42], [1.98, 6.8, 0.48], [6.9, 2.67, 7.43], [0.39, 3.2, 10.38], [4.39, 2.62, 9.19], [9.78, 2.92, 3.27], [4.18, 7.53, 2.57], [0.91, 6.59, 8.23], [8.24, 9.14, 0.11], [4.67, 5.85, 0.62]], "Ti": [[5.24, 1.71, 2.94], [2.13, 2.98, 9.94], [3.01, 7.06, 3.96], [4.66, 1.39, 10.6], [4.98, 2.99, 7.53], [4.28, 4.47, 1.61], [0.44, 7.15, 1.61], [5.92, 6.83, 2.0], [9.52, 10.17, 5.6], [0.17, 2.54, 7.48], [6.53, 4.8, 4.42], [7.49, 4.47, 7.24], [0.34, 8.63, 7.9], [9.79, 10.18, 0.68], [8.59, 6.98, 4.29], [1.49, 3.82, 2.54], [8.7, 1.47, 2.78], [2.29, 6.23, 9.36], [9.46, 2.28, 10.22], [0.76, 6.13, 6.34], [10.09, 3.68, 4.96], [2.55, 0.15, 8.81]]}}, "density": {"method": "The volume that VASP's r²SCAN+rVV10 gave after the learned potential's quench.", "known_error": "It was 4% from the measured density (root mean square) in 45 oxide glasses and dense films.", "g_per_cm3": 4.68}, "thermal_conductivity": {"method": "Calculated by the harmonic theory of Allen and Feldman, in r²SCAN+rVV10 without spin, by our plane-wave PAW DFT code. That relaxed the cell's atoms again at its volume, to 0.003 eV/Å, and found its force constants by perturbation theory, at 500 eV and Γ. They were interpolated to 4×4×4 wavevectors, with the long-ranged forces of the Born charges. A mode's diffusivity sums its couplings to the others by the heat flux, and we gave that sum's delta function a Gaussian's standard deviation of 1.2 meV, which is four spacings of the lower half of the modes. The modes have Bose–Einstein statistics, and the structure is frozen at every temperature. Anharmonicity, the long free paths of sound waves, any electrons' heat and a film's interfaces are left out.", "known_error": "It usually reads low, and it failed its check on films. For about 55 bulk oxide glasses at room temperature, it gave a median 0.8 of the measured value, and 0.65 to 1.1 for eight in ten. About a quarter of those were measured as diffusivities, which we multiplied by our own heat capacities. For 19 oxide and nitride films the median was 0.8 too, but that range was 0.5 to 1.6, and it predicted the changes between one laboratory's films no better than assuming none. In–Zn and In–Ga–Zn oxides read 0.45 to 0.75, and no oxide of Hf or Zr could be checked. Other temperatures are nearly unchecked, and the cold values can be much lower still, as Si₃N₄'s was at 100 K.", "cautions": ["Some of these results are doubtful; see the notes after them."], "at_300_k_w_per_m_k": 0.998, "along_x_y_and_z_at_300_k_w_per_m_k": [1.04, 0.973, 0.982], "by_temperature_w_per_m_k": {"100 K": 0.467, "150 K": 0.668, "200 K": 0.815, "250 K": 0.921, "300 K": 0.998, "400 K": 1.1, "500 K": 1.15, "600 K": 1.19}, "notes_on_the_results": {"cautions": ["In this cell, some interpolated modes away from Γ are imaginary, and are left out."]}}, "dielectric_response": {"method": "Perturbation theory in r²SCAN+rVV10 by our DFT code, on a shifted 2×2×2 mesh, with the ions' part from the harmonic modes at Γ. One soft mode can dominate that part in a cell.", "known_error": "These weren't themselves checked against measurements. In 356 oxide cells both constants were a median 2% above those of a method in VASP, whose static constant erred by about 25% against measured oxides. That one was 1.6 to 1.8 times too high for five of nine films with much La or Zr, and only 0.4 to 0.6 of the four highest measured constants, those of Nb₂O₅, SrTa₂O₆, LaLuO₃ and a bismuth borate.", "electronic_dielectric_constant": 5.43, "static_dielectric_constant": 33.1, "mean_born_charges_e": {"Bi": 4.83, "Nb": 6.29, "O": -2.65, "Ti": 5.28}}, "run_times": ["r²SCAN+rVV10 relaxation, perturbation theory with a field and Allen–Feldman sums in our DFT code (98 atoms): 636 s on 16 vCPUs (AMD EPYC)."]}